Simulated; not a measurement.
{"material": "amorphous SiO₂/largely crystalline HfO₂ with an oxide layer of 75% Y and 25% Tl", "family": "dipole layers between amorphous silica and largely crystalline hafnia", "design": {"dopant": "Tl", "codopant": "Y", "share": 75}, "added_cations_1e14_per_cm2": {"Tl": 1.81, "Y": 5.44}, "method": "Learned potentials made this structure. NEP89 quenched the two films, and PET-MAD relaxed them, and then, with every mass set to 25 u, melted the middle of the stack at 5000 K, held it at 3200 K for 4.5 ps, cooled it to 1400 K in 9 ps and then to 100 K, and relaxed it. r²SCAN at 500 eV (PAW, Γ point, dipole correction) then relaxed it for up to 12 steps, towards 0.12 eV/Å. Atoms tagged 0 stayed where the potentials put them, and those tagged 2 moved as one body. The undoped stacks' and crystalline oxides' values were calculated beforehand in the DFT code, with the same PAW files. A threshold shift is the vacuum step of a blank, which is the same stack with a layer of HfO₂, less this stack's.", "check_against_measurements": "This method missed its check: for six elements, differences between mean shifts were 0.32 V off, where 0.25 was allowed and predicting no change gives 0.44. That supports a large change's direction, and not its size. The other quantities are unchecked. No measured shift was compared for Tl. Measured with Y alone, in other stacks: −0.14 V for 0.1 nm of its oxide, and −0.22 V for 0.7 nm (Zheng et al., IEEE Transactions on Electron Devices, 2022).", "limits": "There is no silicon channel, gate metal or fixed charge, and the layer was put at the interface by hand. The potentials have no explicit long-range electrostatics. PET-MAD's energies favour large dipoles more than r²SCAN's do, so it probably exaggerates differences between layers. The slab's free faces can set its gap. The melt's height is fixed by an assumed volume for each oxide, which the added thickness mostly repeats.", "note": "This is one small glass. Its step scatters from glass to glass by 0.6 to 1.2 V, depending on the layer, so only the mean of many is a prediction. A state's shares are as the DFT code divides it among the atoms, and another division would give other shares.", "zero_of_the_shifts": "The blank only adds HfO₂ to HfO₂, which should shift nothing, yet its vacuum step lies 0.26 ± 0.05 V from that of the stack with no layer, for an unknown cause. So the zero of these shifts is unsure by about that much, and those from the blank were mostly more negative than the measured ones.", "threshold_shift_of_all_cells_V": {"mean": -0.614, "standard_error": 0.071, "cells": 126, "mean_from_the_stack_with_no_layer": -0.345}, "r2SCAN": {"vacuum_step_hafnia_less_silica_eV": -0.828, "slab_gap_eV": 3.794, "highest_filled_state_shares": {"O": 0.95, "Si": 0.0, "Hf": 0.03, "Y": 0.02, "Tl": 0.0}, "lowest_empty_state_shares": {"O": 0.37, "Si": 0.01, "Hf": 0.06, "Y": 0.11, "Tl": 0.46}, "threshold_shift_V": -0.343, "largest_force_left_eV_per_angstrom": 0.116, "dopants": {"Tl": {"effective_coordination_number": 3.55, "oxygen_bond_angstrom": 2.767, "share_of_its_oxygens_on_Si": 0.67, "share_of_its_oxygens_on_Hf": 0.44}, "Y": {"effective_coordination_number": 5.43, "oxygen_bond_angstrom": 2.261, "share_of_its_oxygens_on_Si": 0.24, "share_of_its_oxygens_on_Hf": 0.76}}, "Si_O_Si_bridges": 45, "oxygens_on_one_Si": 6, "O_O_bonds": 0}, "structure_from_the_learned_potentials": {"cell_angstrom": [10.5, 10.5, 29.0], "elements": "O O O O O Si Si O O O O O O O Si O O Si O O O Si Si Si Si O O Si O O O Si O Si O O O O O O O Si O O O Si O Si O O Si Si O O Si O Si O O Si Si O O O Si O Si O O Si O Si Hf Hf Hf Hf Hf O O O O Hf O O Hf O Hf Hf Hf O O O O Hf O Hf O O O O O O O O O O O O O O O Hf Hf O Hf O Hf O O O Hf O Hf O O O O Hf O Hf O Hf Hf Hf O O O O O O O O O Hf Y O O Tl Y Y O O O O O Y Y O Tl O Y O", "tags": "111011110011111000011110100010110000011011011000010000010010110001100001212121212122212122111222111222212211211212212212111122111111212212212211111111111111111111", "positions_angstrom": [[5.784, 2.87, 15.231], [2.519, 8.419, 10.618], [2.182, 4.476, 9.91], [6.349, 4.383, 5.634], [7.095, 8.933, 9.234], [3.621, 8.732, 11.796], [1.798, 3.733, 11.324], [5.818, 5.295, 11.441], [3.03, 7.819, 5.986], [0.044, 4.913, 8.365], [10.334, 0.225, 9.913], [8.076, 4.012, 11.772], [8.512, 9.809, 11.535], [0.186, 3.959, 11.518], [5.344, 2.157, 13.826], [4.617, 9.996, 6.155], [5.6, 1.878, 5.64], [1.66, 4.864, 8.421], [2.139, 3.711, 7.389], [3.157, 8.469, 13.304], [7.505, 7.393, 11.32], [6.511, 3.822, 11.365], [2.482, 9.21, 9.198], [7.954, 4.515, 5.898], [6.051, 6.778, 10.847], [3.749, 8.804, 8.335], [10.024, 2.492, 7.32], [2.183, 3.877, 5.768], [6.473, 3.161, 9.866], [4.959, 3.397, 7.714], [6.552, 1.64, 17.93], [9.327, 3.149, 11.244], [3.728, 3.622, 5.338], [8.817, 10.15, 6.034], [9.662, 0.844, 5.303], [1.021, 2.878, 5.172], [1.15, 9.013, 8.333], [5.856, 2.854, 12.46], [6.177, 6.579, 9.226], [2.187, 6.271, 7.826], [2.098, 2.108, 11.308], [3.188, 1.106, 10.641], [5.723, 0.973, 8.113], [9.536, 8.307, 9.691], [4.939, 7.857, 11.371], [6.803, 7.678, 8.185], [1.872, 5.429, 5.359], [10.202, 9.527, 8.817], [5.679, 7.827, 7.016], [3.713, 2.136, 13.837], [5.149, 3.364, 6.086], [10.038, 2.383, 5.692], [9.385, 9.998, 7.536], [8.171, 4.303, 7.514], [5.798, 0.552, 6.531], [4.299, 2.062, 10.027], [9.48, 3.697, 8.262], [8.848, 3.365, 5.152], [0.539, 10.197, 12.519], [4.233, 8.568, 6.821], [8.143, 8.628, 10.476], [9.177, 2.998, 9.651], [7.244, 10.468, 6.151], [8.555, 5.945, 5.382], [9.135, 7.288, 6.101], [0.508, 4.794, 14.936], [5.406, 2.386, 8.904], [8.223, 7.359, 7.46], [0.26, 7.228, 6.279], [1.817, 6.752, 6.314], [8.934, 8.699, 5.3], [9.939, 0.213, 11.504], [0.946, 1.416, 23.412], [5.329, 5.159, 19.599], [3.541, 3.166, 22.327], [10.075, 8.216, 19.724], [8.789, 6.666, 22.304], [9.397, 10.214, 20.106], [2.424, 4.915, 22.031], [6.668, 9.318, 16.761], [7.669, 4.917, 22.019], [2.528, 3.151, 18.434], [4.911, 3.17, 23.8], [7.354, 10.16, 23.837], [6.206, 1.414, 23.423], [8.74, 8.306, 18.236], [3.542, 6.668, 22.324], [7.772, 3.274, 18.447], [8.787, 10.166, 22.303], [2.098, 3.164, 23.848], [3.857, 5.078, 18.261], [3.832, 8.244, 18.051], [1.001, 6.604, 19.99], [6.206, 4.916, 23.42], [10.156, 3.166, 23.779], [0.95, 4.914, 23.414], [6.25, 10.144, 19.716], [2.965, 3.322, 16.455], [1.216, 8.691, 18.713], [4.951, 1.422, 21.841], [4.951, 8.416, 21.84], [7.355, 6.666, 23.834], [2.096, 6.666, 23.84], [3.71, 10.198, 20.128], [7.67, 8.415, 22.016], [10.198, 1.419, 21.822], [6.309, 3.303, 19.89], [8.977, 3.225, 20.172], [10.199, 8.42, 21.824], [5.548, 6.82, 16.04], [1.179, 1.981, 14.537], [6.207, 8.414, 23.418], [10.466, 5.74, 16.507], [7.354, 3.167, 23.836], [0.95, 8.417, 23.411], [3.839, 6.727, 20.219], [3.539, 10.169, 22.323], [4.91, 10.169, 23.795], [3.411, 5.486, 14.905], [2.095, 10.167, 23.844], [4.974, 8.526, 19.738], [9.003, 6.521, 20.238], [5.184, 1.497, 19.669], [8.737, 6.648, 16.1], [10.157, 6.667, 23.778], [4.91, 6.668, 23.8], [1.042, 3.284, 19.971], [7.162, 7.278, 17.152], [5.889, 0.635, 14.076], [2.372, 6.781, 18.543], [3.764, 3.076, 20.1], [10.357, 4.93, 19.716], [8.787, 3.167, 22.304], [10.362, 1.625, 19.693], [2.423, 1.418, 22.029], [10.198, 4.914, 21.826], [9.37, 1.688, 11.917], [2.425, 8.42, 22.03], [4.949, 4.921, 21.841], [2.417, 4.413, 12.611], [10.154, 10.172, 23.777], [7.67, 1.416, 22.025], [1.368, 1.394, 18.399], [2.194, 3.658, 14.599], [5.306, 0.631, 16.244], [9.114, 1.677, 18.138], [6.55, 4.823, 17.831], [0.749, 6.467, 12.861], [7.914, 10.323, 18.322], [2.592, 10.161, 17.959], [3.707, 10.447, 11.723], [2.553, 0.301, 9.423], [1.289, 4.962, 18.086], [9.304, 4.644, 17.947], [3.318, 10.033, 15.808], [4.891, 4.64, 16.221], [3.563, 7.58, 15.398], [4.007, 1.432, 18.035], [8.24, 10.286, 14.255], [6.233, 7.016, 19.117], [2.294, 0.39, 13.848], [1.6, 7.051, 16.6]]}, "structure_after_r2SCAN": {"cell_angstrom": [10.5, 10.5, 29.0], "elements": "O O O O O Si Si O O O O O O O Si O O Si O O O Si Si Si Si O O Si O O O Si O Si O O O O O O O Si O O O Si O Si O O Si Si O O Si O Si O O Si Si O O O Si O Si O O Si O Si Hf Hf Hf Hf Hf O O O O Hf O O Hf O Hf Hf Hf O O O O Hf O Hf O O O O O O O O O O O O O O O Hf Hf O Hf O Hf O O O Hf O Hf O O O O Hf O Hf O Hf Hf Hf O O O O O O O O O Hf Y O O Tl Y Y O O O O O Y Y O Tl O Y O", "tags": "111011110011111000011110100010110000011011011000010000010010110001100001212121212122212122111222111222212211211212212212111122111111212212212211111111111111111111", "positions_angstrom": [[5.686, 3.097, 15.142], [2.509, 8.496, 10.617], [2.182, 4.489, 9.899], [6.349, 4.383, 5.634], [7.091, 8.948, 9.212], [3.621, 8.832, 11.776], [1.767, 3.78, 11.315], [5.784, 5.343, 11.426], [3.03, 7.819, 5.986], [0.044, 4.913, 8.365], [10.321, 0.233, 9.904], [8.051, 4.061, 11.746], [8.48, 9.839, 11.5], [0.159, 3.987, 11.496], [5.257, 2.319, 13.774], [4.617, 9.996, 6.155], [5.6, 1.878, 5.64], [1.66, 4.864, 8.421], [2.139, 3.711, 7.389], [3.142, 8.611, 13.277], [7.482, 7.429, 11.31], [6.492, 3.879, 11.324], [2.482, 9.253, 9.182], [7.954, 4.515, 5.898], [6.026, 6.826, 10.845], [3.749, 8.804, 8.335], [10.024, 2.492, 7.32], [2.183, 3.877, 5.768], [6.478, 3.193, 9.836], [4.959, 3.397, 7.714], [6.45, 1.948, 17.835], [9.297, 3.181, 11.232], [3.728, 3.622, 5.338], [8.817, 10.15, 6.034], [9.662, 0.844, 5.303], [1.021, 2.878, 5.172], [1.15, 9.013, 8.333], [5.797, 2.906, 12.376], [6.164, 6.599, 9.228], [2.187, 6.271, 7.826], [2.082, 2.153, 11.296], [3.167, 1.164, 10.595], [5.723, 0.973, 8.113], [9.528, 8.308, 9.687], [4.927, 7.929, 11.356], [6.803, 7.678, 8.185], [1.872, 5.429, 5.359], [10.202, 9.527, 8.817], [5.679, 7.827, 7.016], [3.633, 2.312, 13.785], [5.149, 3.364, 6.086], [10.038, 2.383, 5.692], [9.385, 9.998, 7.536], [8.171, 4.303, 7.514], [5.798, 0.552, 6.531], [4.278, 2.12, 9.992], [9.48, 3.697, 8.262], [8.848, 3.365, 5.152], [0.507, 10.254, 12.505], [4.233, 8.568, 6.821], [8.133, 8.647, 10.459], [9.161, 3.002, 9.642], [7.244, 10.468, 6.151], [8.555, 5.945, 5.382], [9.135, 7.288, 6.101], [0.435, 5.013, 14.885], [5.414, 2.396, 8.897], [8.223, 7.359, 7.46], [0.26, 7.228, 6.279], [1.817, 6.752, 6.314], [8.934, 8.699, 5.3], [9.897, 0.246, 11.492], [0.845, 1.749, 23.299], [5.221, 5.482, 19.495], [3.439, 3.5, 22.214], [9.976, 8.536, 19.614], [8.688, 6.999, 22.191], [9.291, 10.537, 19.983], [2.323, 5.248, 21.919], [6.543, 9.582, 16.685], [7.568, 5.25, 21.906], [2.421, 3.455, 18.361], [4.81, 3.504, 23.688], [7.252, 10.494, 23.724], [6.104, 1.748, 23.31], [8.655, 8.614, 18.112], [3.44, 7.001, 22.212], [7.67, 3.587, 18.337], [8.686, 10.499, 22.19], [1.997, 3.497, 23.736], [3.772, 5.394, 18.142], [3.736, 8.549, 17.925], [0.897, 6.92, 19.886], [6.105, 5.249, 23.308], [10.054, 3.499, 23.666], [0.849, 5.247, 23.301], [6.141, 10.457, 19.588], [2.886, 3.576, 16.385], [1.121, 8.989, 18.61], [4.85, 1.756, 21.729], [4.85, 8.75, 21.728], [7.253, 7.0, 23.722], [1.995, 7.0, 23.728], [3.6, 10.506, 20.018], [7.569, 8.749, 21.904], [10.097, 1.753, 21.71], [6.209, 3.629, 19.774], [8.868, 3.551, 20.057], [10.097, 8.753, 21.711], [5.49, 7.075, 15.936], [1.085, 2.187, 14.429], [6.106, 8.747, 23.306], [10.377, 6.025, 16.406], [7.253, 3.5, 23.724], [0.849, 8.75, 23.299], [3.729, 7.051, 20.103], [3.438, 10.502, 22.211], [4.809, 10.502, 23.683], [3.319, 5.735, 14.838], [1.994, 10.5, 23.732], [4.863, 8.848, 19.629], [8.901, 6.844, 20.115], [5.092, 1.816, 19.571], [8.645, 6.926, 15.992], [10.056, 7.0, 23.666], [4.809, 7.001, 23.688], [0.934, 3.604, 19.868], [7.08, 7.522, 17.084], [5.781, 0.799, 14.062], [2.266, 7.084, 18.444], [3.673, 3.414, 19.994], [10.25, 5.251, 19.613], [8.686, 3.5, 22.191], [10.247, 1.948, 19.584], [2.321, 1.752, 21.916], [10.097, 5.248, 21.713], [9.319, 1.72, 11.894], [2.324, 8.753, 21.918], [4.847, 5.254, 21.728], [2.386, 4.526, 12.562], [10.053, 10.505, 23.665], [7.568, 1.749, 21.913], [1.263, 1.699, 18.32], [2.102, 3.854, 14.548], [5.184, 0.89, 16.202], [9.016, 1.997, 18.023], [6.477, 5.175, 17.729], [0.783, 6.657, 12.806], [7.817, 10.628, 18.203], [2.471, 10.464, 17.865], [3.716, 10.529, 11.67], [2.543, 0.352, 9.37], [1.195, 5.275, 17.992], [9.212, 4.945, 17.834], [3.207, 10.301, 15.728], [4.819, 4.903, 16.114], [3.498, 7.84, 15.373], [3.9, 1.726, 17.96], [8.005, 10.192, 14.247], [6.128, 7.339, 19.036], [2.203, 0.571, 13.795], [1.499, 7.34, 16.494]]}, "run_times": ["melt and quench of 2 cells with the learned potential PET-MAD, 64 runs (162 atoms): 1,993 to 5,493 s each on 4 vCPUs (AMD EPYC, Intel Xeon).", "r²SCAN relaxation, 126 runs (162 atoms): 98 to 1,571 s each on 16 vCPUs (AMD EPYC, Intel Xeon).", "HSE06 single point, 3 runs (162 atoms): 834 to 1,563 s each on 16 vCPUs (Intel Xeon)."]}